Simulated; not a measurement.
{"formula": "CsNbOCl4", "space_group": "C2", "property": "spin–orbit splittings at the band edges", "method": {"name": "r²SCAN with spin–orbit coupling", "program": "dft", "known_error": "In our tests on 11 semiconductors with no atom heavier than tellurium, r²SCAN's split-off energies were typically 5% under the measured ones (in Carrier and Wei, arXiv:cond-mat/0403409), while its gaps are usually too narrow, and its spin splittings have had only one test against measurement (Sakano et al., arXiv:1205.3005)."}, "notes": ["The bands, and so the gap, were made self-consistent with spin–orbit coupling, with no atom moved.", "Coordinates of k are in the reciprocal axes of the conventional cell.", "The remaining notes are on the crystal's structure and ground state.", "The gap of a halide in r²SCAN+rVV10 is typically 25 to 35% too narrow, by our tests."], "caution": "The crystal's structure or ground state is in some doubt; see the notes after the results.", "structure": {"cell": {"a": 12.009, "b": 4.061, "c": 7.971, "beta": 111.18}, "sites": [["Cs", "2a", 0, 0, 0], ["Nb", "2b", 0, 0.5691, 0.5], ["O", "2b", 0, 0.9997, 0.5], ["Cl", "4c", 0.1422, 0.4923, 0.3593], ["Cl", "4c", 0.1562, 0.4958, 0.7903]], "relaxed_in": "r²SCAN+rVV10", "starting_structure": "a calculated one, made by putting other elements into a structure from the Materials Project or the Crystallography Open Database and relaxing it with the learned potential PET-OMat"}, "values": {"r²SCAN_gap_without_the_coupling_eV": 2.87, "r²SCAN_gap_with_the_coupling_eV": 2.87, "valence_top_at": "near k = (0.92, 0, −0.46)", "conduction_bottom_at": "zone-boundary point k = (1, 0, 0)", "valence_spin_splitting_meV": 4, "valence_spin_splitting_coefficient_α_eV_Å": "under 0.05", "conduction_spin_splitting_meV": 0, "conduction_spin_splitting_coefficient_α_eV_Å": "under 0.05"}, "ground_state": {"method": "r²SCAN+rVV10", "program": "dft", "energy_above_hull_meV_per_atom": 15, "magnetic_order": "none"}, "notes_on_the_results": {"notes": ["Without the coupling, neither edge is a threefold level that lies clear of the other bands, so no split-off energy is given.", "Spins at the valence edge: the band's two branches lie 3.6 meV apart. The edge lies 0.047 Å⁻¹ from the zone-boundary point k = (1, 0, −0.5), where time reversal makes them meet, and under 1 meV higher than the band there. Near that point they have no splitting that is linear in k, or one with a coefficient under 0.05 eV Å. The fit gives about 0.040, which is too small to be resolved here.", "Spins at the conduction edge: the band's two branches lie within 1 meV of each other. Near the zone-boundary point k = (1, 0, 0) they have no splitting that is linear in k, or one with a coefficient under 0.05 eV Å. The fit gives about 0.030, which is too small to be resolved here.", "The remaining notes are on the crystal's structure and ground state.", "The crystal's strongest bonds, judged by their lengths, formed layers before its relaxation, and now form a three-dimensional network.", "Another structure of this formula, one built by analogy with a form of TlNbOCl₄, in space group Pbca, lies 9 meV per atom below the crystal."]}, "run_times": {"this_property": ["r²SCAN single point, 2 runs (7 atoms): 4 s (60 k-points) and 12 s (240 k-points) on 4 vCPUs (AMD EPYC).", "r²SCAN single point with band energies, 2 runs (7 atoms, 60 k-points): 8 s (bands at 24 k-points) and 12 s (bands at 87 k-points) on 4 vCPUs (AMD EPYC).", "r²SCAN+SOC single point with band energies (7 atoms, 60 k-points, with a search for the band edges over many further k-points): 12 s on 16 vCPUs (AMD EPYC).", "Together these used 5.6 vCPU-minutes."]}}